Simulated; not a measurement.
{"formula": "Sc2VIr5B2", "space_group": "P4/mbm", "property": "surface energy and work function", "of": {"face": "(3 1 1)", "termination": "half a plane of Ir, with ScIrB at 0.56 Å beneath it as cut"}, "method": {"name": "r²SCAN on a slab", "program": "dft"}, "notes": ["Those differ slightly, which adds to the error of any difference between the runs, and can by itself fail a check.", "The cut leaves half of one plane on each side, and a face that ends in a whole plane can have very different values.", "The slab is bare and stoichiometric. A learned potential (PET-OMat) chose its cut and starting positions, from which r²SCAN relaxed it.", "The values leave out spin–orbit coupling.", "The remaining notes are on the crystal's structure and ground state.", "r²SCAN can give a metal moments that are too large, or that the real one lacks, and can choose the wrong order."], "caution": "Some of these results are doubtful; see the notes after them.", "structure": {"cell": {"a": 9.37, "c": 3.065}, "sites": [["Sc", "4g", 0.1765, 0.6765, 0], ["V", "2a", 0, 0, 0], ["Ir", "2c", 0, 0.5, 0.5], ["Ir", "8j", 0.0706, 0.2184, 0.5], ["B", "4g", 0.3775, 0.8775, 0]], "relaxed_in": "r²SCAN", "starting_structure": "a measured one from the Crystallography Open Database", "slab": {"atoms": 100, "thickness_A": 10.7, "surface_cell": {"a": 9.86, "b": 13.13, "gamma": 102.6}}}, "values": {"surface_energy_J_per_m2": null, "work_function_eV": null}, "ground_state": {"method": "r²SCAN", "program": "dft", "energy_above_hull_meV_per_atom": 19, "magnetic_order": "antiferromagnetic"}, "notes_on_the_results": {"notes": ["The slab, or the cell that it's set against, may not have kept the crystal's state of spins and orbitals. So its figures are unreliable, and none is given as a value.", "The cut breaks 19.0 Sc–Ir (2.80 to 2.95 Å), 17.4 Ir–Ir (2.72 to 3.06 Å), 9.5 Ir–B (2.19 to 2.23 Å), 6.3 V–Ir (2.64 Å), 4.7 Sc–B (2.66 to 2.85 Å), 4.7 Sc–V (3.45 Å), 3.2 Sc–Sc (3.06 Å) and 1.6 V–V (3.06 Å) bonds per nm², for the two new faces together."], "on_the_method": {"known_error": "None applies, since it gives no value."}}, "run_times": {"this_property": ["The learned potential PET-OMat, first guess at the structure, which DFT may not use (20 atoms): 10 s on 4 vCPUs (AMD EPYC).", "The learned potential PET-OMat, screening and relaxations of candidate slabs, 4 runs: from 62 s (at most 111 atoms, 2 faces) to 2.1 min (at most 96 atoms, 1 face) on 16 vCPUs, summing to 6.3 min.", "r²SCAN relaxation in a fixed cell, 2 runs (100 atoms, 12 k-points, spin-polarised, cell with vacuum, 7 steps): 19 to 29 s each on one H100 GPU.", "r²SCAN single point (100 atoms, 30 k-points, spin-polarised, cell with vacuum): 2.7 min on one H100 GPU.", "r²SCAN single point (20 atoms, 930 k-points, spin-polarised): 8 s on one H100 GPU.", "r²SCAN single point (100 atoms, 30 k-points, spin-polarised, cell with vacuum): 8.7 min on 32 vCPUs (Intel Xeon).", "r²SCAN single point (20 atoms, 756 k-points, spin-polarised): 1.7 min on 16 vCPUs (Intel Xeon 6975P-C).", "r²SCAN relaxation in a fixed cell, 3 runs (40 atoms, spin-polarised, cell with vacuum): from 1.8 min (36 k-points, 7 steps) to 13 min (48 k-points, 6 steps) on 16 vCPUs, summing to 18 min.", "r²SCAN single point, 6 runs (spin-polarised): from 31 s (20 atoms, 900 k-points) to 13 min (80 atoms, 54 k-points, cell with vacuum) on 16 vCPUs, summing to 29 min.", "r²SCAN relaxation in a fixed cell (80 atoms, 24 k-points, spin-polarised, cell with vacuum, 7 steps): 2.9 h on 16 vCPUs (Intel Xeon).", "Together these used 66 vCPU-hours and 3.6 min of an H100.", "These runs were for 6 cuts of its faces together."]}}